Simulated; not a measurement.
{"formula": "CuAlTe2", "space_group": "I-42d", "property": "piezoelectric response", "method": {"name": "r²SCAN+rVV10, from the Berry phases and stresses of strained cells, the Born charges and the vibrations at Γ, at 0 K, with the response to a field in r²SCAN", "program": "dft", "known_error": "In our tests of r²SCAN on three crystals like wurtzite, d₃₃ was 2 to 20% from the measured one, and a soft crystal's coefficients, or those whose electrons' and atoms' parts largely cancel, can be much further off."}, "notes": ["The coefficients are the independent ones of one domain, in Voigt's notation, with x along a and y in the plane of a and b. e is for a held strain, and d for a free crystal.", "The values leave out spin–orbit coupling.", "The remaining notes are on the crystal's structure and ground state.", "r²SCAN+rVV10 puts Cu's and Ag's filled d levels too high, so such a compound's gap is typically 0.6 to 1.1 eV too narrow, and can close.", "With spin–orbit coupling a gap in r²SCAN+rVV10 is usually too narrow, so it needn't be nearer the real one than the gap without."], "caution": "Some of these results are doubtful; see the notes after them.", "values": {"largest_longitudinal_e_C_per_m2": 0.03, "largest_longitudinal_d_pC_per_N": 0.4, "largest_shear_d_pC_per_N": 0.8, "size_of_hydrostatic_d_pC_per_N": 0.0, "largest_longitudinal_g_mV_m_per_N": 4.7, "largest_thickness_coupling_k2_percent": 0.0, "largest_shear_thickness_coupling_k2_percent": 0.0, "largest_clamped_film_e31f_C_per_m2": 0.03, "largest_harvesting_figure_GPa": 0.0, "e_C_per_m2": {"e14": -0.03, "e36": -0.02}, "d_pC_per_N": {"d14": -0.8, "d36": -0.6}, "elastic_constants_GPa": {"C11": 82.2, "C12": 46.7, "C13": 47.9, "C33": 82.1, "C44": 36.7, "C66": 36.2}}, "structure": {"cell": {"a": 6.015, "c": 11.953}, "sites": [["Cu", "4a", 0, 0, 0], ["Al", "4b", 0, 0, 0.5], ["Te", "8d", 0.2408, 0.25, 0.125]], "relaxed_in": "r²SCAN+rVV10", "starting_structure": "a calculated one from the Materials Project"}, "ground_state": {"method": "r²SCAN+rVV10", "program": "dft", "energy_above_hull_meV_per_atom": 0, "magnetic_order": "none"}, "notes_on_the_results": {"notes": ["The longitudinal e is largest in size along (x, y, z) = (0.58, 0.58, 0.58), at −0.03 C/m². Of that, −0.60 comes from the electrons with the atoms held, and +0.57 from the atoms' shifts.", "A plate's most nearly longitudinal thickness vibration has a coupling k² of under 0.1%, however the plate is cut. A shear thickness vibration's k² is under 0.1% in any cut.", "In a film that its substrate holds in the plane, the transverse coefficient e₃₁,f, which is the charge on its faces for a stretch in the plane, is up to 0.03 C/m² in size, with the film's normal along a. The harvesting figure e₃₁,f²/ε is under 0.1 GPa.", "In size, the largest longitudinal d is 0.4 pC/N, along (x, y, z) = (0.58, 0.58, 0.58). The largest voltage coefficient g of a plate with electrodes on its faces, which is d over the free crystal's permittivity, both along its normal, is 4.7 mV m/N, along (x, y, z) = (0.58, 0.58, 0.57). The largest shear coefficient of any cut is 0.8 pC/N in size, with the field along a, and the shear in the plane normal to the field. The crystal isn't polar, so an equal pressure on all sides gives no polarisation.", "No total e here reaches 0.1 C/m², and two programs' values can differ by 0.02 C/m², so e and the figures that follow from it are rough."]}, "run_times": {"this_property": ["r²SCAN+rVV10 finite-difference Γ-point phonons with their ground state (8 atoms, 75 k-points): 4.0 min on 16 vCPUs (AMD EPYC).", "r²SCAN DFPT permittivity and Born charges with their ground state (8 atoms, 75 k-points, 288-point k-mesh for the field's response in a reduced basis): 7.4 min on 4 vCPUs (AMD EPYC).", "r²SCAN+rVV10 single point with Berry-phase polarisation, 5 runs (8 atoms, 6×6×6 k-mesh): 66 s to 2.9 min each on 4 vCPUs, summing to 9.4 min.", "Together these used 2.2 vCPU-hours."]}}